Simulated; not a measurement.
{"formula": "BaPd3In", "space_group": "Imma", "property": "optical response and colour of a metal", "method": {"name": "r²SCAN", "program": "dft", "known_error": "In our tests on 21 metals, its reflectance near 633 nm missed the measured one by 4 percentage points in the median, but by 19 to 28 in copper, TiN and AuAl₂, and in an earlier test by 38 in VN."}, "notes": ["The spectrum is that of independent particles, without local fields or spin–orbit coupling. The free electrons' damping isn't calculated, but taken as 0.1 eV. The transitions between bands are smeared by 0.1 eV, and their lifetimes, which would smooth peaks and dips, are left out.", "A reflectance is a flat surface's at normal incidence, and the colour is that of its mirror reflection in daylight. They and ε are means over polarisations. The film is free-standing and has that mean ε, and the sunlight is AM1.5G. The sphere is far smaller than the wavelength, and a value for a range is a mean over photon energy.", "The lowest plasmon is taken as the first energy at which ε₁ rises through zero with an ε₂ under 2, or under 5 if that zero is sharp. The strongest peak of energy loss can lie far higher. Over 8 eV ε₁ often grazes zero, so the plasmon can be many eV wide, and another zero could have counted. Its energy hasn't been tested against measurement."], "values": {"unscreened_plasma_energy_of_free_electrons_eV": 3.33, "least_unscreened_plasma_energy_over_polarisations_eV": 3.01, "polarisation_of_plasmon_and_onset": "along c", "lowest_plasmon_eV": 8.44, "interband_onset_eV": null, "reflectance_percent": {"450 nm": 56, "550 nm": 54, "633 nm": 53, "650 nm": 53}, "permittivity_at_633_nm": {"ε1": 1.4, "ε2": 21}, "interband_ε2": {"0.5 eV": 42, "0.75 eV": 31, "1 eV": 18, "1.25 eV": 16, "1.5 eV": 16, "2 eV": 20, "3 eV": 9.4, "5 eV": 3.8}, "colour_CIELAB": {"L*": 79, "a*": -1, "b*": -1, "C*": 1}, "sunlight_absorbed_by_an_opaque_piece_percent": 46, "daylight_through_a_10_nm_film_percent": 25, "width_of_hyperbolic_range_eV": 0.0, "absorption_of_a_small_sphere_in_water_um2_per_um3": {"400 to 700 nm": 19, "700 to 1350 nm": 6.8}, "mean_interband_ε2_from_800_to_2500_nm": 23}, "structure": {"cell": {"a": 5.665, "b": 9.351, "c": 8.981}, "sites": [["Ba", "4e", 0, 0.25, 0.4535], ["Pd", "4e", 0, 0.25, 0.8428], ["Pd", "8g", 0.25, 0.5192, 0.25], ["In", "4a", 0, 0, 0]], "relaxed_in": "r²SCAN", "starting_structure": "a calculated one from the Alexandria database"}, "ground_state": {"method": "r²SCAN", "program": "dft", "energy_above_hull_meV_per_atom": 63, "magnetic_order": "none"}, "notes_on_the_results": {"notes": ["The free electrons' plasma energy is 3.33 eV (3.4 along a, 3.0 along b and 3.6 along c). The plasmon is given for light polarised along c, where the crystal conducts best. That polarisation's ε₁ first rises through zero at 1.39 eV, but with an ε₂ of 15 that is too damped to count as a plasmon. The lowest zero that is sharp, or has little loss, is the plasmon at 8.44 eV.", "Up to 8 eV, the mean ε₂ of the transitions between bands has local peaks of 43 at 0.6 eV and 21 at 1.9 eV. For light polarised along c, the ε₂ of the transitions between bands is already over 1 at 0.3 eV, the lowest energy that is looked at, so no onset is given. A clear window, in which it stays under 1 just above the plasmon, is looked for only where the plasmon lies under 5 eV.", "At 633 nm, depending on the polarisation, it reflects 55% along a, 56% along b and 48% along c, a contrast of 8 points.", "The absorption of a small sphere of it in water has no strong, clear peak between 0.5 and 5 eV, but rises to 90 μm² per μm³ by 5 eV. The sphere's plasmon needs ε₁ near −3.5 and a small ε₂.", "From 5.43 eV to 7.38 eV, ε₁ is negative for one polarisation and positive for another, and that is the widest of several such stretches. But to count as hyperbolic it has to be larger in size than ε₂ in both, and no such range is 0.05 eV wide. Within that stretch it comes nearest at 6.00 eV, where ε is 0.94 + 2.7i along a, 0.49 + 3.0i along b and −1.5 + 3.1i along c."]}, "run_times": {"this_property": ["r²SCAN single point with independent-particle optics (10 atoms, 256 k-points, 128-point k-mesh for the optics, 185 bands, k·p interpolation between the k-points): 3.1 min on 4 vCPUs (AMD EPYC)."]}}